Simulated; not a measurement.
{"formula": "AgCuS", "space_group": "Cmcm", "property": "large polarons", "method": {"name": "r²SCAN, by Fröhlich's model and Feynman's solution of it, from the band masses, the Born charges and the vibrations at Γ", "program": "dft", "known_error": "In our tests on six simple semiconductors and halides, the electrons' coupling lay within 20% of the value that follows from measurements in five (listed by Devreese, arXiv:cond-mat/0004497) and was half of it in CuCl (whose measured phonon we took from memory), and holes, edges of d or f bands and compounds of Pb, Bi or Po weren't tested."}, "notes": ["Masses are in electron masses, at the polar phonons' energy from each band edge, and α is the Fröhlich coupling. The model leaves out short-range forces, which can trap a carrier whatever its α.", "Here k is in the reciprocal vectors of the cell that is given.", "The remaining notes are on the crystal's structure and ground state.", "r²SCAN puts Cu's and Ag's filled d levels too high, so such a compound's gap is typically 0.6 to 1.1 eV too narrow, and can close."], "caution": "Some of these results are doubtful; see the notes after them.", "structure": {"cell": {"a": 3.93, "b": 6.766, "c": 8.273}, "sites": [["Ag", "4a", 0, 0, 0], ["Cu", "4c", 0, 0.4709, 0.25], ["S", "4c", 0, 0.8071, 0.25]], "relaxed_in": "r²SCAN", "starting_structure": "a measured one from the Crystallography Open Database"}, "values": {"electron_frohlich_coupling": null, "electron_polaron_binding_meV": null, "electron_polaron_mass_m_e": null, "hole_frohlich_coupling": null, "hole_polaron_binding_meV": null, "hole_polaron_mass_m_e": null, "mean_longitudinal_polar_phonon_meV": null}, "ground_state": {"method": "r²SCAN", "program": "dft", "energy_above_hull_meV_per_atom": 17, "magnetic_order": "none"}, "notes_on_the_results": {"notes": ["A polar vibration is so soft that the coupling depends on small errors in the forces. The lowest polar one lies at 34 cm⁻¹, and its kinetic energy is 96% Ag. Adding (2.5 meV)² to the square of each vibration's energy changes the coupling by more than our limit of 8%.", "ε∞ is 9.98 and ε₀ is 12.7, and 1/ε∞ − 1/ε₀, as a mean over directions, is 0.0218. The longitudinal polar modes that screen most lie between 5 and 38 meV. One mean stands for them only roughly. Of all this, only ε∞ counts as a value.", "Electrons, at a point near k = (0, 0.07, 0): the conductivity mass is 0.68, and α uses ⟨√m⟩² = 0.70. Summed over the polar modes, α is 0.61, and with a mean phonon of 15 meV the length √(ħ/2mω) is 19.1 Å. The polaron is bound by 9.1 meV, and its mass is 0.75. Another valley at a point near k = (0.63, 0, 0), 0.07 eV further from the gap, is left out. None of these numbers for the electrons counts as a value, since they rest on that soft vibration.", "Holes, at Γ: the conductivity mass is 0.45, and α uses ⟨√m⟩² = 0.58. Summed over the polar modes, α is 0.58, and with a mean phonon of 14 meV the length √(ħ/2mω) is 21.5 Å. The polaron is bound by 8.3 meV, and its mass is 0.52. With the band's anisotropy, the coupling is taken to add to the polaron's mass as α = 0.74 would in a round band. By direction and band, the masses run from about 0.21 to 2.2 or more, so one mass stands for them only roughly. None of these numbers for the holes counts as a value, since they rest on that soft vibration.", "With so narrow a calculated gap, ε∞ and a light band's mass can be far off, and the polarons' values with them."]}, "run_times": {"this_property": ["r²SCAN DFPT Γ-point phonons, permittivity and Born charges with their ground state (6 atoms, 384 k-points, further k-points of its own for the field's response): 56 s on 16 vCPUs (AMD EPYC).", "r²SCAN single point with band energies, 5 runs (6 atoms, 216 k-points): from 8 s (bands at 9 k-points) to 16 s (bands at 98 k-points) on 4 vCPUs (AMD EPYC), summing to 54 s.", "Together these used 19 vCPU-minutes."]}}